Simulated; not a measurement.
{"formula": "Er2FeC4", "space_group": "Ibam", "property": "Bader charges", "method": {"name": "r²SCAN, with Bader's analysis of the density", "program": "our DFT code", "known_error": "In our tests on ten compounds of lanthanides with 4f in the core, our DFT code's charge on the lanthanide was 0.03 to 0.08 e higher than VASP's, and no other element's differed by more."}, "notes": ["Sites are numbered by element in the order of the structure's list, and are given only where an element's atoms differ by 0.05 e or more.", "A Bader charge is not an oxidation state: in a salt it's usually smaller, and in an alloy it also counts how the atoms share the space.", "Our own script averages the atoms' charges, and gives any maximum of the density on a bond between two like atoms of a non-metal or metalloid to those atoms.", "Electrons between the atoms, as in an electride, count as an atom's unless the density has a maximum there.", "The remaining notes are on the crystal's structure and ground state.", "Er is calculated as trivalent, with its 4f electrons held in the core, so their moment and levels are left out. Its PAW file is pslibrary's, regenerated with an added f projector that was set by agreement with VASP."], "caution": "The crystal's structure or ground state is in some doubt; see the notes after the results.", "structure": {"cell": {"a": 7.424, "b": 9.462, "c": 4.958}, "sites": [["Er", "8j", 0.1562, 0.3556, 0], ["Fe", "4a", 0, 0, 0.25], ["C", "8j", 0.161, 0.6294, 0], ["C", "8j", 0.1665, 0.078, 0]], "relaxed_in": "r²SCAN", "starting_structure": "a calculated one from the Materials Project"}, "values": {"mean_charges_e": {"Er": 1.84, "Fe": 0.62, "C": -1.08}, "charges_of_unlike_sites_e": {"C1": -1.2, "C2": -0.96}, "mean_basin_volumes_Å3": {"Er": 13.8, "Fe": 11.1, "C": 12.1}}, "ground_state": {"method": "r²SCAN", "program": "our DFT code", "energy_above_hull_meV_per_atom": 0, "magnetic_order_without_4f_moments": "antiferromagnetic"}, "notes_on_the_results": {"notes": ["The remaining notes are on the crystal's structure and ground state.", "DFT often gives a metal weak moments, outside its 4f shells, that the real one lacks, so this one's may not be real."]}, "run_times": {"this_property": ["Our DFT code, r²SCAN single point with Bader charges (28 atoms, 288 k-points, spin-polarised): 60 s on 16 vCPUs (AMD EPYC)."]}}